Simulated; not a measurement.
{"formula": "YScV2O8", "space_group": "I-4m2", "property": "Bader charges", "method": {"name": "r²SCAN, with Bader's analysis of the density", "program": "our DFT code", "known_error": "In our tests on over 100 crystals, our DFT code's and VASP's mean charges of an element differed by 0.01 e in the median, and by about 0.3 e at most, in perchlorates, where our DFT code's match a calculation with all the electrons."}, "notes": ["A Bader charge is not an oxidation state: in a salt it's usually smaller, and in an alloy it also counts how the atoms share the space.", "Our own script averages the atoms' charges, and gives any maximum of the density on a bond between two like atoms of a non-metal or metalloid to those atoms.", "The remaining notes are on the crystal's structure and ground state.", "In our tests on thirteen oxides of pentavalent V, the gap in r²SCAN was from 13% narrower than the measured one to 30% wider, and more often wider."], "structure": {"cell": {"a": 6.968, "c": 6.186}, "sites": [["Y", "2a", 0, 0, 0], ["Sc", "2c", 0, 0.5, 0.25], ["V", "2b", 0, 0, 0.5], ["V", "2d", 0, 0.5, 0.75], ["O", "8i", 0.1923, 0, 0.6717], ["O", "8i", 0.3169, 0, 0.0685]], "relaxed_in": "r²SCAN", "starting_structure": "a calculated one, made by putting other elements into a structure from the Materials Project or the Crystallography Open Database and relaxing it with the learned potential PET-OMat"}, "values": {"mean_charges_e": {"Y": 2.3, "Sc": 2.19, "V": 2.27, "O": -1.13}, "mean_basin_volumes_Å3": {"Y": 11.6, "Sc": 8.7, "V": 7.4, "O": 14.4}}, "ground_state": {"method": "r²SCAN", "program": "our DFT code", "energy_above_hull_meV_per_atom": 17, "magnetic_order": "none"}, "run_times": {"this_property": ["Our DFT code, r²SCAN single point with Bader charges (12 atoms, 256 k-points): 19 s on 4 vCPUs (AMD EPYC)."]}}